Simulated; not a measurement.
{"formula": "BaMoO3(SeO3)", "space_group": "P2_1/c", "property": "point defect", "of": {"defect": "Y on Ba's site"}, "method": {"name": "r²SCAN supercell at one k-point, searched from several starting structures in PBEsol, corrected for its size, and set against HSE06's band edges", "program": "VASP 6.6.1, with our DFT code for the band edges and the permittivity, and pydefect 0.10.1 for the correction"}, "notes": ["Charges from +1 to −3 were calculated, in a supercell of 72 atoms whose images lie 10.0 Å apart. There, at one mean-value k-point, away from Γ, VASP relaxed 20 defect structures with PBEsol, and then, with r²SCAN, the best at each charge that the defect held. A relaxation stops, often at its first step in the second functional, once it is predicted to gain under 4 meV more in the first or 8 meV in the second, and that gain is counted. One that runs out of steps may have up to 50 meV left. The size correction (after Kumagai and Oba) uses a static permittivity of 10.4 to 14.5 by axis.", "Only the nearest neighbours are listed, so longer bonds may be left out.", "The remaining notes are on the crystal's structure and ground state.", "In a wide-gap oxide of Ti, V, Nb, Ta, Mo or W, the gap in r²SCAN is typically 0 to 15% below the measured edge of absorption, by our tests."], "caution": "Some of these results are doubtful; see the notes after them.", "structure": {"cell": {"a": 6.274, "b": 10.217, "c": 8.399, "beta": 95.21}, "sites": [["Ba", "4e", 0.2335, 0.1906, 0.0124], ["Mo", "4e", 0.2731, 0.5793, 0.2319], ["Se", "4e", 0.2084, 0.6025, 0.8243], ["O", "4e", 0.0611, 0.0173, 0.2254], ["O", "4e", 0.0834, 0.7388, 0.7409], ["O", "4e", 0.1058, 0.6137, 0.0043], ["O", "4e", 0.3114, 0.088, 0.6982], ["O", "4e", 0.3163, 0.5894, 0.4414], ["O", "4e", 0.4927, 0.153, 0.3258]], "relaxed_in": "r²SCAN", "starting_structure": "a calculated one from the Materials Project"}, "values": {"stable_charges": null, "transition_levels": null}, "ground_state": {"method": "r²SCAN", "program": "our DFT code", "energy_above_hull_meV_per_atom": 0, "magnetic_order": "none"}, "notes_on_the_results": {"notes": ["The band edges are HSE06's, by our DFT code, 4.4 eV apart. Aligned by the mean electrostatic potential, HSE06's valence-band top lies 0.63 eV below r²SCAN's, and its conduction-band bottom 0.38 eV above r²SCAN's, whose gap is 3.41 eV with the supercell's settings. Unless it is said below, a deep level stays put while those edges move, so its depth changes by that edge's shift.", "The defect's levels aren't settled, since at a charge of −3 the whole cell rearranged. Started from the same rearrangement, the perfect supercell gains nothing that matters in PBEsol, so the rearrangement is the defect's own, and reaches too far for this cell.", "The study goes on without counting those runs of the defect, so none of the numbers below is settled. That leaves no calculated state at a charge of −3, though one there may be stable. It may lie far lower, so any formation energy below may be far too high, and any charge beyond those that were calculated is a guess. As the Fermi level rises through the gap, the defect's charge goes from +1 to 0. (+1/0) lies 3.43 eV above the valence-band top and 0.99 eV below the conduction-band bottom. A missing state could only deepen the donor level.", "At a charge of +1, it has 6 O at 2.22 to 2.49 Å, where Ba had 11 O at 2.77 to 3.35 Å (of which 5 O are now 3.48 to 4.04 Å away), and lies 0.8 Å off the site, and one O atom has moved 1.1 Å towards the defect's site. At a charge of 0, with one unpaired electron and 78% of the atoms' spin on one Mo, it has 5 O at 2.17 to 2.44 Å, where Ba had 11 O at 2.77 to 3.35 Å (of which 6 O are now 3.16 to 3.94 Å away), and lies 0.8 Å off the site.", "Formation energy, not settled: 1.74 eV with the Fermi level in mid-gap (−0.47 eV at the valence-band top and 2.96 eV at the conduction-band bottom), under the conditions of growth that favour the defect most, with chemical potentials, counted from the elements at 0 K, of −9.29 eV for Y and −7.09 eV for Ba, in equilibrium with elemental Se, solid BaMoO₄ from the Materials Project, solid BaMo₂O₅(SeO₃)₂ from the Materials Project and solid Y₂MoO₃(SeO₃)₃ from the Materials Project. Where the energy is below zero, the defect would form until it had moved the Fermi level.", "At a charge of 0 the defect can capture a hole from the valence-band top, which frees 3.43 eV. Its luminescence isn't settled, since its levels aren't, so these numbers are only for information. The atoms then move, by 13.6 amu^½ Å in mass-weighted distance, and give 1.15 eV to phonons, so the emission peaks at 2.28 eV. Of that relaxation, 0.29 eV is the correction for the cell's size, mostly for the ions' polarisation beyond it. The motion and its forces are only those within the cell. By the forces that set off that motion, the phonons' mean energy is 62 meV, and so the Huang–Rhys factor is 19. That makes the band 0.63 eV wide at half its height in the cold, and 0.69 eV at 300 K. The two states' parabolas cross 1.1 eV up, which is the classical barrier to capture without light. Any error in HSE06's gap passes into these energies.", "At a charge of −1 and −3 at least one starting structure didn't settle, or rearranged the whole cell, and is left out. At a charge of −1 the extra electrons spread widely from each of the search's usual starting structures that settled in PBEsol, whose conduction band lies too low. So four distorted starting structures were relaxed again at a k-point where that band lies 0.13 eV higher. None gave a settled structure with those electrons localised in the gap. A DX centre isn't ruled out.", "These further numbers aren't settled. A state at a charge of −3 isn't counted, since the whole cell rearranged. If it is counted, then by r²SCAN's own states, at +1, 0, −1 and −3, (0/−3) lies 0.17 eV below the conduction-band bottom. A carrier in a wide orbital is counted from its band edge there, and moves with it from r²SCAN to HSE06. The energy of so spread an electron depends on the cell. At its one k-point, the perfect crystal's lowest empty level lies 0.08 eV above the conduction-band bottom."], "on_the_method": {"known_error": "Twenty donors' levels were 0.15 eV from measured ones on average, but the seven deeper than 0.1 eV were 0.4 off and the worst 1.4; formation energies were 0.5 eV off for Schottky and Frenkel pairs, nearly all in halides, and a like calculation of neutral oxygen vacancies was 0.8 eV off."}}, "run_times": {"this_property": ["Our DFT code, r²SCAN single point (36 atoms, 24 k-points): 34 s on 4 vCPUs (AMD EPYC).", "Our DFT code, HSE06 single point with band energies (36 atoms, 12 k-points, bands at 2 k-points): 4.0 min on 16 vCPUs (AMD EPYC).", "Our DFT code, r²SCAN single point with band energies (36 atoms, 45 k-points, bands at 4 k-points): 14 s on 16 vCPUs (AMD EPYC).", "Our DFT code, r²SCAN DFPT Γ-point phonons, permittivity and Born charges with their ground state (36 atoms, 24 k-points, further k-points of its own for the field's response): 2.3 min on 16 vCPUs (AMD EPYC).", "pydefect, finite-size charge corrections, 22 runs: 2 to 4 s each on 4 vCPUs, summing to 54 s.", "Its runs, timed or not, include those on the perfect crystal, and any on an element, but not those behind its hull of competing phases."]}}